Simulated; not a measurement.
{"material": "amorphous SiO₂/largely crystalline HfO₂ with an oxide layer of 75% Sn and 25% Tc", "family": "dipole layers between amorphous silica and largely crystalline hafnia", "design": {"dopant": "Tc", "codopant": "Sn", "share": 75}, "added_cations_1e14_per_cm2": {"Sn": 5.44, "Tc": 1.81}, "method": "Learned potentials made this structure. NEP89 quenched the two films, and PET-MAD relaxed them, and then, with every mass set to 25 u, melted the middle of the stack at 5000 K, held it at 3200 K for 4.5 ps, cooled it to 1400 K in 9 ps and then to 100 K, and relaxed it. r²SCAN at 500 eV (PAW, Γ point, dipole correction) then relaxed it for up to 12 steps, towards 0.12 eV/Å. Atoms tagged 0 stayed where the potentials put them, and those tagged 2 moved as one body. The undoped stacks' and crystalline oxides' values were calculated beforehand in the DFT code, with the same PAW files. A threshold shift is the vacuum step of a blank, which is the same stack with a layer of HfO₂, less this stack's. In trials with Tc alone, no chain of bonds joined the silica to the hafnia in 8 of 11 cells. The shift of such a cell is that of two separate faces with the oxide between them, and not of a bonded gate stack.", "check_against_measurements": "This method missed its check: for six elements, differences between mean shifts were 0.32 V off, where 0.25 was allowed and predicting no change gives 0.44. That supports a large change's direction, and not its size. The other quantities are unchecked. No measured shift was compared for Sn. No measured shift was compared for Tc.", "limits": "There is no silicon channel, gate metal or fixed charge, and the layer was put at the interface by hand. The potentials have no explicit long-range electrostatics. PET-MAD's energies favour large dipoles more than r²SCAN's do, so it probably exaggerates differences between layers. The slab's free faces can set its gap. The melt's height is fixed by an assumed volume for each oxide, which the added thickness mostly repeats.", "note": "This is one small glass. Its step scatters from glass to glass by 0.6 to 1.2 V, depending on the layer, so only the mean of many is a prediction. A state's shares are as the DFT code divides it among the atoms, and another division would give other shares.", "zero_of_the_shifts": "The blank only adds HfO₂ to HfO₂, which should shift nothing, yet its vacuum step lies 0.26 ± 0.05 V from that of the stack with no layer, for an unknown cause. So the zero of these shifts is unsure by about that much, and those from the blank were mostly more negative than the measured ones.", "threshold_shift_of_all_cells_V": {"mean": 0.016, "standard_error": 0.079, "cells": 110, "mean_from_the_stack_with_no_layer": 0.303}, "r2SCAN": {"vacuum_step_hafnia_less_silica_eV": -0.224, "slab_gap_eV": 0.947, "highest_filled_state_shares": {"O": 0.95, "Si": 0.0, "Hf": 0.04, "Sn": 0.01, "Tc": 0.0}, "lowest_empty_state_shares": {"O": 0.51, "Si": 0.0, "Hf": 0.0, "Sn": 0.02, "Tc": 0.47}, "threshold_shift_V": -1.479, "largest_force_left_eV_per_angstrom": 0.921, "dopants": {"Sn": {"effective_coordination_number": 4.36, "oxygen_bond_angstrom": 1.984, "share_of_its_oxygens_on_Si": 0.42, "share_of_its_oxygens_on_Hf": 0.42}, "Tc": {"effective_coordination_number": 3.84, "oxygen_bond_angstrom": 1.715, "share_of_its_oxygens_on_Si": 0.12, "share_of_its_oxygens_on_Hf": 0.12}}, "Si_O_Si_bridges": 42, "oxygens_on_one_Si": 12, "O_O_bonds": 0}, "structure_from_the_learned_potentials": {"cell_angstrom": [10.5, 10.5, 30.0], "elements": "O O O O O Si Si Si Si O Si Si O O O O O O O O Si Si O O Si Si O O O O Si O O Si Si O O Si O O Si Si Si Si O Si O O O O O O Si Si O O O Si O O O O O Si O O O O O Si O O Hf O Hf Hf Hf Hf O O O O O O O O O O O Hf O O O O O O O O O O O O O O Hf Hf Hf O O O O O Hf Hf Hf O O O O O Hf Hf Hf Hf Hf Hf O Hf O Hf Hf O O O O O Hf Hf O O Hf O O O Sn O O O Tc Sn O O Sn O O O O O Sn O O O O O O Sn O Tc O O Sn", "tags": "011010011110010011100101011000111100001111111011100001110000000000111001221111211121211221222121121212211212212121211212122122221122111121222112111111111111111111111111111", "positions_angstrom": [[1.5, 6.109, 8.544], [2.301, 1.228, 12.305], [0.49, 10.078, 11.345], [9.453, 1.032, 5.217], [1.613, 3.287, 21.133], [4.208, 8.184, 6.222], [9.647, 2.476, 6.012], [5.663, 6.34, 12.377], [0.35, 8.454, 11.468], [2.56, 6.205, 18.979], [8.3, 4.697, 9.316], [3.072, 6.487, 8.41], [7.533, 4.379, 7.913], [0.215, 2.284, 11.33], [8.498, 3.562, 5.598], [2.8, 2.696, 7.536], [4.656, 1.685, 11.305], [8.709, 3.322, 10.032], [4.324, 9.388, 11.189], [9.347, 2.106, 7.575], [7.524, 4.675, 6.327], [9.278, 2.973, 11.509], [7.769, 8.031, 7.655], [3.764, 2.829, 13.632], [6.704, 9.218, 7.685], [0.094, 6.74, 8.834], [5.238, 4.978, 11.614], [3.265, 4.152, 5.452], [8.193, 6.123, 5.942], [9.105, 8.671, 5.415], [3.446, 2.394, 12.117], [9.738, 8.484, 19.064], [9.01, 0.48, 9.744], [7.745, 0.826, 10.742], [9.963, 10.041, 5.728], [0.976, 9.902, 5.209], [5.645, 8.907, 6.5], [2.952, 1.328, 8.4], [6.717, 1.623, 9.774], [1.027, 8.406, 15.546], [4.148, 4.603, 10.482], [5.844, 8.994, 10.709], [1.185, 1.032, 11.119], [1.318, 6.804, 16.02], [9.715, 5.47, 9.208], [2.338, 2.895, 5.979], [8.266, 1.756, 11.967], [3.641, 6.072, 9.926], [7.551, 5.661, 10.374], [3.351, 7.867, 7.575], [0.69, 3.065, 5.847], [9.98, 10.101, 7.35], [4.397, 5.188, 6.09], [5.16, 1.895, 9.767], [5.929, 9.0, 9.107], [2.992, 3.72, 11.254], [5.934, 4.643, 5.887], [2.359, 10.478, 5.824], [3.961, 5.355, 7.658], [3.424, 9.337, 5.402], [2.252, 0.192, 7.456], [2.692, 1.472, 5.229], [4.458, 0.77, 8.664], [8.807, 7.499, 6.548], [10.143, 7.243, 7.412], [4.354, 6.725, 5.475], [1.659, 7.986, 12.324], [9.359, 4.318, 12.407], [4.805, 3.47, 9.453], [9.003, 0.622, 8.132], [7.481, 0.161, 7.702], [2.026, 1.272, 9.743], [4.025, 5.003, 24.363], [5.175, 3.252, 24.787], [8.327, 8.501, 20.613], [3.62, 5.241, 17.543], [0.544, 6.911, 19.345], [0.462, 10.132, 19.418], [10.425, 3.261, 24.791], [7.514, 5.318, 18.97], [1.64, 6.794, 21.165], [4.341, 1.368, 19.083], [2.733, 3.259, 24.738], [0.684, 5.84, 14.863], [5.495, 5.003, 22.973], [0.394, 2.993, 14.635], [9.347, 10.422, 20.611], [5.494, 8.505, 22.971], [10.421, 10.26, 24.786], [5.497, 2.996, 19.413], [7.98, 10.259, 24.737], [8.022, 8.508, 22.779], [5.496, 1.506, 22.968], [2.978, 1.082, 15.839], [2.73, 10.256, 24.734], [10.375, 5.039, 19.571], [10.316, 3.176, 17.418], [2.774, 1.511, 22.779], [5.554, 3.586, 17.392], [2.772, 8.51, 22.774], [5.054, 10.048, 17.033], [5.172, 10.255, 24.784], [5.17, 6.753, 24.786], [2.666, 3.793, 18.878], [5.555, 10.186, 19.49], [1.36, 10.261, 23.261], [2.949, 1.508, 20.647], [8.023, 5.007, 22.782], [10.421, 6.758, 24.787], [6.962, 8.566, 19.166], [7.978, 6.762, 24.737], [5.662, 1.228, 15.012], [6.614, 3.255, 23.262], [8.096, 1.522, 20.705], [1.364, 3.262, 23.263], [10.134, 0.106, 14.5], [6.972, 6.755, 21.118], [8.025, 1.511, 22.78], [6.818, 10.236, 21.148], [7.982, 3.259, 24.738], [3.121, 4.989, 20.648], [4.023, 8.504, 24.36], [9.273, 8.508, 24.365], [5.711, 6.875, 19.518], [6.61, 6.755, 23.262], [9.276, 5.008, 24.366], [2.729, 6.76, 24.73], [4.028, 1.505, 24.362], [9.459, 6.818, 20.871], [8.577, 4.99, 20.641], [6.611, 10.256, 23.261], [0.244, 8.51, 22.975], [4.107, 10.232, 20.933], [6.931, 3.309, 21.032], [1.579, 10.234, 21.154], [4.192, 3.117, 20.993], [9.277, 1.51, 24.366], [3.074, 8.408, 20.674], [0.246, 1.514, 22.975], [2.774, 5.005, 22.777], [1.358, 6.759, 23.258], [10.487, 10.489, 17.253], [4.266, 6.774, 21.036], [0.244, 5.009, 22.973], [8.544, 6.077, 12.056], [6.991, 10.004, 11.295], [4.073, 9.497, 14.326], [2.871, 6.736, 16.321], [4.489, 0.201, 15.578], [2.285, 2.814, 14.913], [6.88, 1.404, 19.129], [2.708, 4.091, 16.23], [0.698, 3.272, 19.189], [6.106, 7.55, 11.364], [9.555, 7.775, 12.216], [4.839, 4.985, 19.426], [1.765, 8.673, 19.113], [5.505, 6.351, 17.344], [6.922, 4.984, 17.091], [0.348, 6.404, 17.278], [0.26, 7.885, 9.952], [8.318, 4.872, 15.768], [8.698, 8.795, 15.941], [1.422, 1.392, 19.188], [4.386, 6.86, 13.227], [3.482, 8.48, 12.692], [4.488, 8.469, 19.167], [10.171, 9.576, 15.817], [9.405, 2.94, 20.281], [6.999, 6.093, 13.256], [10.242, 4.432, 15.945]]}, "structure_after_r2SCAN": {"cell_angstrom": [10.5, 10.5, 30.0], "elements": "O O O O O Si Si Si Si O Si Si O O O O O O O O Si Si O O Si Si O O O O Si O O Si Si O O Si O O Si Si Si Si O Si O O O O O O Si Si O O O Si O O O O O Si O O O O O Si O O Hf O Hf Hf Hf Hf O O O O O O O O O O O Hf O O O O O O O O O O O O O O Hf Hf Hf O O O O O Hf Hf Hf O O O O O Hf Hf Hf Hf Hf Hf O Hf O Hf Hf O O O O O Hf Hf O O Hf O O O Sn O O O Tc Sn O O Sn O O O O O Sn O O O O O O Sn O Tc O O Sn", "tags": "011010011110010011100101011000111100001111111011100001110000000000111001221111211121211221222121121212211212212121211212122122221122111121222112111111111111111111111111111", "positions_angstrom": [[1.5, 6.109, 8.544], [2.306, 1.213, 12.297], [0.537, 10.015, 11.313], [9.453, 1.032, 5.217], [2.517, 3.586, 21.162], [4.208, 8.184, 6.222], [9.647, 2.476, 6.012], [5.744, 6.322, 12.356], [0.328, 8.392, 11.403], [3.381, 6.567, 19.095], [8.36, 4.666, 9.286], [3.072, 6.487, 8.41], [7.533, 4.379, 7.913], [0.205, 2.242, 11.298], [8.498, 3.562, 5.598], [2.8, 2.696, 7.536], [4.636, 1.654, 11.32], [8.614, 3.31, 10.102], [4.388, 9.349, 11.226], [9.347, 2.106, 7.575], [7.524, 4.675, 6.327], [9.282, 2.942, 11.535], [7.769, 8.031, 7.655], [3.946, 2.708, 13.678], [6.704, 9.218, 7.685], [0.051, 6.628, 8.795], [5.345, 4.977, 11.554], [3.265, 4.152, 5.452], [8.193, 6.123, 5.942], [9.105, 8.671, 5.415], [3.464, 2.372, 12.2], [10.606, 8.808, 19.17], [9.016, 0.488, 9.743], [7.755, 0.816, 10.755], [9.963, 10.041, 5.728], [0.976, 9.902, 5.209], [5.645, 8.907, 6.5], [2.952, 1.328, 8.4], [6.702, 1.595, 9.806], [1.544, 9.021, 16.025], [4.163, 4.584, 10.513], [5.896, 8.968, 10.713], [1.21, 1.007, 11.119], [1.958, 7.37, 16.172], [9.828, 5.22, 8.961], [2.338, 2.895, 5.979], [8.284, 1.718, 11.998], [3.639, 6.046, 9.93], [7.821, 5.795, 10.322], [3.351, 7.867, 7.575], [0.69, 3.065, 5.847], [9.98, 10.101, 7.35], [4.397, 5.188, 6.09], [5.143, 1.873, 9.797], [5.937, 9.004, 9.108], [3.046, 3.736, 11.365], [5.934, 4.643, 5.887], [2.359, 10.478, 5.824], [3.961, 5.355, 7.658], [3.424, 9.337, 5.402], [2.252, 0.192, 7.456], [2.692, 1.472, 5.229], [4.458, 0.77, 8.664], [8.807, 7.499, 6.548], [10.143, 7.243, 7.412], [4.354, 6.725, 5.475], [1.748, 7.813, 11.965], [9.409, 4.285, 12.432], [4.777, 3.443, 9.471], [9.003, 0.622, 8.132], [7.481, 0.161, 7.702], [2.023, 1.26, 9.732], [4.94, 5.285, 24.447], [6.09, 3.534, 24.872], [9.208, 8.792, 20.714], [4.369, 5.697, 17.579], [1.374, 7.21, 19.487], [1.335, 10.467, 19.572], [11.34, 3.543, 24.876], [8.398, 5.749, 18.986], [2.517, 7.083, 21.258], [5.239, 1.613, 19.151], [3.648, 3.541, 24.823], [1.334, 6.596, 14.885], [6.411, 5.285, 23.058], [1.179, 3.728, 14.499], [10.245, 10.695, 20.781], [6.41, 8.787, 23.056], [11.337, 10.542, 24.871], [6.422, 3.237, 19.438], [8.895, 10.541, 24.822], [8.937, 8.79, 22.864], [6.412, 1.788, 23.053], [3.367, 1.339, 15.985], [3.646, 10.538, 24.819], [11.201, 5.304, 19.601], [11.818, 3.672, 17.118], [3.69, 1.793, 22.864], [6.846, 3.643, 17.5], [3.688, 8.792, 22.859], [5.144, 9.77, 16.616], [6.088, 10.537, 24.868], [6.085, 7.035, 24.871], [3.519, 4.164, 18.843], [6.44, 10.445, 19.666], [2.276, 10.543, 23.346], [3.851, 1.784, 20.732], [8.939, 5.289, 22.866], [11.336, 7.04, 24.872], [7.832, 8.84, 19.269], [8.894, 7.044, 24.822], [5.809, 0.74, 14.511], [7.529, 3.537, 23.346], [9.004, 1.794, 20.792], [2.279, 3.544, 23.348], [10.664, 0.644, 14.837], [7.868, 6.996, 21.181], [8.94, 1.793, 22.865], [7.734, 10.495, 21.254], [8.898, 3.541, 24.823], [4.004, 5.244, 20.699], [4.938, 8.786, 24.444], [10.189, 8.79, 24.45], [6.594, 7.136, 19.597], [7.525, 7.037, 23.347], [10.192, 5.29, 24.45], [3.644, 7.042, 24.815], [4.944, 1.787, 24.447], [10.341, 7.093, 20.965], [9.415, 5.294, 20.681], [7.527, 10.538, 23.346], [1.16, 8.792, 23.06], [4.994, 10.498, 21.056], [7.86, 3.612, 21.051], [2.485, 10.556, 21.242], [5.085, 3.415, 21.015], [10.192, 1.792, 24.451], [3.947, 8.653, 20.74], [1.162, 1.796, 23.06], [3.689, 5.287, 22.862], [2.274, 7.041, 23.343], [10.891, 11.145, 17.597], [5.159, 7.01, 21.081], [1.16, 5.291, 23.058], [8.643, 6.07, 12.106], [7.045, 9.967, 11.301], [3.579, 9.504, 14.259], [3.516, 7.206, 16.422], [4.496, 0.126, 15.34], [2.903, 3.242, 15.271], [7.759, 1.591, 19.258], [4.066, 4.442, 16.134], [1.607, 3.573, 19.188], [6.18, 7.508, 11.323], [9.633, 7.761, 12.34], [5.695, 5.25, 19.357], [2.604, 8.986, 19.218], [6.284, 6.638, 17.337], [7.718, 5.304, 17.15], [1.046, 6.716, 17.376], [-0.001, 7.754, 9.947], [9.066, 5.323, 15.755], [9.159, 9.382, 16.251], [2.337, 1.688, 19.227], [4.475, 6.847, 13.214], [3.455, 8.36, 12.612], [5.367, 8.746, 19.236], [10.641, 10.159, 16.194], [10.288, 3.141, 20.118], [7.068, 6.066, 13.251], [10.994, 5.036, 15.878]]}, "run_times": ["melt and quench of 2 cells with the learned potential PET-MAD, 64 runs (171 atoms): 4,347 to 7,940 s each on 4 vCPUs (AMD EPYC).", "r²SCAN relaxation, 126 runs (171 atoms): 133 to 1,594 s each on 16 vCPUs (AMD EPYC, Intel Xeon).", "HSE06 single point, 4 runs (171 atoms): 742 to 1,314 s each on 16 vCPUs (AMD EPYC)."]}